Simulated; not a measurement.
{"step": "HCOOH* → HCOO* + H*", "covered_by": "(EtCp)*, 2 in the cell, or 1.2 a nm²", "abbreviations": {"EtCp": "ethylcyclopentadienyl, C7H9"}, "face": "Ir(111)", "about": "Part of a network of reactions for the thermal atomic layer deposition of Ir on itself. The slab was cut from the crystal at rev-vdW-DF2's lattice (a = 3.859 Å), and is 11.1 Å thick, with its lowest 67% of atoms held. In rev-vdW-DF2's tests of this slab with Cl, CO and an adatom, a finer k-mesh than the energies' moved an energy of adsorption by up to 0.02 eV (1.0%), a wider cell (where the site was the same) by 0.05 eV (2.3%), and more held layers by 0.06 eV (2.9%), where the percentages are of those energies' mean size.", "method": "Plane-wave PAW DFT in our DFT code. rev-vdW-DF2 made the structures and vibrations, from starts that learned potentials proposed, and r²SCAN+rVV10, optB88-vdW and RPBE are single points on those structures. optB88-vdW is close kin to rev-vdW-DF2, so their agreement shows little. RPBE has no dispersion, so it binds large fragments too weakly, to the slab and to each other. A star marks what is adsorbed. Energies are electronic, with no zero-point energy unless they say so. PET-MAD ran with D3 dispersion. The slab is Ir150, with its lowest 100 atoms held, in a cell of 1.61 nm² by 27.5 Å, with a dipole correction. Its k-mesh is 2×2 shifted for structures and 3×3 shifted for energies, which are extrapolated from a Gaussian smearing of 0.2 eV. Each energy had a search for lower electronic states. rev-vdW-DF2's also tested for a magnet, and the other methods have spin only where it found one. In a bond or a structure the slab's atoms are marked (s) and the layer's (l), and z is from the slab's highest atom under the layer alone. Atoms count as bonded within 1.22 times the sum of their covalent radii plus 0.1 Å, and hollows of different stacking aren't told apart. Wavenumbers are with the slab held still, so by the reduced mass the stretch of a bond to one of its atoms is too low, by up to about half where that atom is much the lighter. The layer is held still too, so the stretch of a heavy atom's bond to one of its light atoms can be several times too low. The layer's copies are spectators, and whatever the equation names is added to them. Every structure has that same count, which stay whole on the slab but are arranged anew, and its energy is taken against the layer alone, as its own search arranged it, which needn't be the lowest way. What is added can squeeze the spectators into the rest of a small cell, which can cost more than on a wide face at this coverage. Only a metal atom that is added, bare or in a complex, may bond to spectators, and not if one of its ligands is their like. Any other bond to one counts as another species, and so as another step. Whether such a layer would form, or last at a process's temperature, isn't tested here. Each reactant and product is at its lowest found, in a cell of its own with the whole layer.", "the_layer_alone_in_rev-vdW-DF2": {"copies_by_their_bonds": {"C to 1 Ir (×5)": 2}}, "search": "The learned potential PET-MAD began 18 scans and 40 guesses with the bonds half made, tried tops in 112 further arrangements of the spectators, and refined the lowest. DFT tried 3 of its lowest paths, and a lower one may exist. Moves between sites, of the spectators too, are taken to be faster than the step.", "known_errors": ["Against 15 barriers of small molecules on Ru, Rh, Ir and NiAl, derived from measurements (three are those of functionals that match molecular beams, one of them RPBE), the mean absolute error was 0.41 eV (46% of the mean size) in rev-vdW-DF2, 0.50 (55%) in r²SCAN+rVV10, 0.35 (39%) in optB88-vdW and 0.16 (18%) in RPBE. On average rev-vdW-DF2 put the 7 from the gas 0.56 eV (77%) too low, the 5 splittings on the surface 0.29 eV (31%) too low and the 3 recombinations 0.28 eV (22%) too high. In rev-vdW-DF2, 29 differences between them of over 0.2 eV (0.87 on average) were 58% off, and 86% had the right sign. So rev-vdW-DF2 missed our pass mark (0.2 eV and 25%, with differences under 50% off and 85% right in sign). RPBE met it. Trends between faces are barely tested. No measured case had a halogen, a precursor or a large ligand, or was on Mo or a silicide.", "That check is of clean faces. Among spectators only two values were checked, water's binding among O on Ru and CO's barrier to burning among O on Rh (with 0.44 of a layer, against the measured 0.5), and the mean absolute error was 0.18 eV (20% of the mean size) in rev-vdW-DF2, 0.33 (37%) in r²SCAN+rVV10, 0.18 (21%) in optB88-vdW and 0.27 (30%) in RPBE. These are too few for a pass.", "A lower arrangement may exist. A fragment that is no step's reactant has seldom had such a start.", "Of 161 random states and tops on covered faces, a search twice as long from another seed found one lower by over 0.1 eV for 29 (18%), by 1.12 eV at most, and only a higher one for 25. It found one for 1 of the 2 that had none.", "In 14 random cases with no spin in the narrower cells, VASP's r²SCAN+rVV10 gave the saddles' heights over their two ends within 0.008 eV of this program's on average (1.0% of their mean size), and 0.04 eV at worst."], "outcome": "The top is a saddle that was converged on DFT's forces, with a negative curvature along its mode. DFT relaxations from its two sides gave the structures before and after it. Those could stop at 0.05 eV/Å, so either may be a shelf and no true minimum.", "top_above_the_reactants_eV": {"covered": {"rev-vdW-DF2": 0.17, "r²SCAN+rVV10": 0.2, "optB88-vdW": 0.16, "RPBE": 0.19, "range": "0.04 eV, 22% of their mean size (0.04 eV without RPBE)"}, "clean": {"rev-vdW-DF2": 0.39, "r²SCAN+rVV10": 0.41, "optB88-vdW": 0.37, "RPBE": 0.43}}, "top_above_the_free_molecule_eV": {"covered": {"rev-vdW-DF2": -0.47, "r²SCAN+rVV10": -0.66, "optB88-vdW": -0.52, "RPBE": 0.37, "range": "1.03 eV, 204% of their mean size (0.19 eV without RPBE)", "signs": "differ, but only by RPBE's"}, "clean": {"rev-vdW-DF2": -0.35, "r²SCAN+rVV10": -0.55, "optB88-vdW": -0.38, "RPBE": 0.37}}, "top_above_the_products_eV": {"covered": {"rev-vdW-DF2": 0.8, "r²SCAN+rVV10": 1.0, "optB88-vdW": 0.76, "RPBE": 0.6, "range": "0.40 eV, 51% of their mean size (0.24 eV without RPBE)"}, "clean": {"rev-vdW-DF2": 1.01, "r²SCAN+rVV10": 1.2, "optB88-vdW": 1.0, "RPBE": 0.85}}, "reaction_energy_eV": {"covered": {"rev-vdW-DF2": -0.62, "r²SCAN+rVV10": -0.8, "optB88-vdW": -0.6, "RPBE": -0.4, "range": "0.40 eV, 66% of their mean size (0.20 eV without RPBE)", "signs": "agree"}, "clean": {"rev-vdW-DF2": -0.62, "r²SCAN+rVV10": -0.78, "optB88-vdW": -0.63, "RPBE": -0.43}}, "rise_of_the_top_from_the_clean_face_eV": {"rev-vdW-DF2": -0.12, "r²SCAN+rVV10": -0.11, "optB88-vdW": -0.14, "RPBE": 0.0, "range": "0.14 eV, of values near zero (0.03 eV without RPBE)", "signs": "too near zero to tell"}, "rates": {"about": "By transition-state theory, at kT/h over the highest in free energy of the top and the two sides, with no tunnelling, diffusion or count of equivalent paths. Where two fragments meet, a constant is per site, and is to be multiplied by both coverages. The adsorbate's atoms vibrate harmonically on a rigid slab, with imaginary modes and those under 50 cm⁻¹ raised to that, which understates the entropy of what is loosely bound. They leave out the layer's own vibrations and the entropy of its arrangements.", "°C": [200, 300, 400], "forward": {"rev-vdW-DF2_zero_point_change_to_the_top_eV": -0.15, "rev-vdW-DF2_prefactor_over_the_top_at_300_°C_per_s": "3.9e+12", "log10_rate_constant_per_s": {"rev-vdW-DF2": [12.4, 12.4, 12.5], "r²SCAN+rVV10": [12.1, 12.2, 12.3], "optB88-vdW": [12.4, 12.5, 12.6], "RPBE": [12.1, 12.3, 12.4], "range": [0.3, 0.3, 0.3], "range_without_RPBE": [0.3, 0.3, 0.3]}}, "backward": {"rev-vdW-DF2_zero_point_change_to_the_top_eV": -0.05, "rev-vdW-DF2_prefactor_over_the_top_at_300_°C_per_s": "3.4e+13", "log10_rate_constant_per_s": {"rev-vdW-DF2": [5.5, 7.0, 8.0], "r²SCAN+rVV10": [3.4, 5.2, 6.5], "optB88-vdW": [5.9, 7.3, 8.2], "RPBE": [7.6, 8.7, 9.5], "range": [4.2, 3.5, 3.0], "range_without_RPBE": [2.5, 2.1, 1.7]}}, "from_the_gas": {"about": "Of an ideal gas that is trapped at every collision, and then either leaves or takes this step, on 15 sites a nm². It assumes a free way to where the path begins, which may be a ready hole in the layer, so the real chance may be orders of magnitude lower.", "collisions_per_site_and_s_at_10_Pa": [12000.0, 11000.0, 10000.0], "log10_chance_per_collision_if_the_way_in_is_free": {"rev-vdW-DF2": [0.0, 0.0, -0.1], "r²SCAN+rVV10": [0.0, 0.0, 0.0], "optB88-vdW": [0.0, 0.0, 0.0], "RPBE": [-6.7, -6.1, -5.7], "range": [6.7, 6.1, 5.7], "range_without_RPBE": [0.0, 0.0, 0.1]}}}, "in_rev-vdW-DF2": {"apart": {"HCOOH*": "O to 1 Ir", "H*": "H to 3 Ir", "HCOO*": "O to 1 Ir (×2)"}, "along_the_path": {"before": {"eV_against_the_top_on_the_structures_mesh": -0.15, "parting_O4–H5_Å": 1.04, "bonded": "O to 1 Ir"}, "top": {"eV_against_the_top_on_the_structures_mesh": 0.0, "parting_O4–H5_Å": 1.4, "bonded": "O to 1 Ir; H to 1 Ir"}, "after": {"eV_against_the_top_on_the_structures_mesh": -0.55, "parting_O4–H5_Å": 2.64, "bonded": "O to 1 Ir (×2); H to 1 Ir"}}, "at_the_top": {"bonds_to_the_slab_Å": {"O1–Ir(s)": [2.14], "H5–Ir(s)": [1.73]}, "own_bonds_Å": {"O1–C2": 1.27, "C2–H3": 1.11, "C2–O4": 1.26}, "bader_charge_e": -0.31, "bader_charges_e": {"O1": -1.1, "C2": 1.58, "H3": 0.05, "O4": -1.09, "H5": 0.24}, "work_function_eV": {"the_layer_alone": 4.25, "with_it": 4.23}, "wavenumbers_cm-1": "443i 46 95 133 275 288 475 640 758 892 967 1290 1337 1604 2878", "to_the_nearest_spectators_Å": ["O1–H(l) 2.34", "O4–H(l) 3.05"], "structure_Å": "O1 0.00 0.00 1.99; C2 -0.65 0.62 2.89; H3 -0.38 0.32 3.92; O4 -1.54 1.50 2.78; H5 -1.61 1.94 1.46; Ir(s) -0.12 0.07 -0.14; Ir(s) -1.49 2.42 -0.20; H(l) -0.28 -2.31 2.28; H(l) -4.46 0.71 2.41"}}, "notes": ["Some of the clean face's values are from a cell of another width.", "In RPBE the reactant lies above the free molecule at this structure, so barriers and rates from that state mean little there."], "doubts": ["The barrier to getting through the layer from the gas has no estimate here, and may be what limits this step."], "run_times": ["a search for a fragment's layers with the learned potential PET-MAD (262 atoms): 4,219 s on 16 vCPUs (AMD EPYC).", "anneals by molecular dynamics, and relaxations with a learned potential, and not DFT (182 atoms): 118 s on one shared H100.", "relaxations with a learned potential, and not DFT (182 atoms): 2 s on one shared H100.", "rev-vdW-DF2 relaxation of a slab in our DFT code, 4 runs (182 atoms): 279 to 618 s each on 16 vCPUs (AMD EPYC).", "a run of our DFT code that needed more memory, 3 runs (182 to 187 atoms): 298 to 891 s each on 16 vCPUs (AMD EPYC, Intel Xeon).", "rev-vdW-DF2 single point on a slab in our DFT code, with a search for lower electronic states, 3 runs (182 to 187 atoms): 706 to 1,788 s each on 32 vCPUs (AMD EPYC, Intel Xeon).", "a search for a fragment's poses with the learned potential PET-MAD (155 atoms): 1,364 s on 16 vCPUs (AMD EPYC).", "a search for a step's saddles with the learned potential PET-MAD, 2 runs (155 to 187 atoms): 2,641 to 3,084 s each on 16 vCPUs (AMD EPYC, Intel Xeon).", "a search for a fragment's poses among spectators with the learned potential PET-MAD (187 atoms): 639 s on 16 vCPUs (Intel Xeon).", "rev-vdW-DF2 search for a saddle and its ends in our DFT code, with the learned potential PET-MAD choosing the steps (187 atoms): 3,302 s on 16 vCPUs (Intel Xeon).", "r²SCAN+rVV10 single point on a slab in our DFT code, with a search for lower electronic states, 2 runs (182 to 187 atoms): 1,433 to 2,169 s each on 16 vCPUs (Intel Xeon).", "optB88-vdW single point on a slab in our DFT code, with a search for lower electronic states, 2 runs (182 to 187 atoms): 224 to 249 s each on 16 vCPUs (AMD EPYC).", "RPBE single point on a slab in our DFT code, with a search for lower electronic states, 2 runs (182 to 187 atoms): 176 to 694 s each on 16 vCPUs (AMD EPYC, Intel Xeon).", "rev-vdW-DF2 single point on a slab in our DFT code, with a search for lower electronic states (182 atoms): 252 s on 16 vCPUs (Intel Xeon).", "rev-vdW-DF2 force constants of an adsorbate by finite differences in our DFT code (187 atoms): 1,455 s on 16 vCPUs (AMD EPYC)."]}